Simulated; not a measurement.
{"fragment": "SiH3", "formula": "SiH3", "covered_by": "Si*, 12 in the cell, or 8.8 a nm²", "face": "C54-TiSi₂(111)", "about": "Part of a network of reactions for the thermal atomic layer deposition of TiSi2 on itself. The slab was cut from the crystal at rev-vdW-DF2's lattice (a = 4.805, b = 8.267, c = 8.541 Å), and is 6.9 Å thick, with its lowest 42% of atoms held and Si outermost. In rev-vdW-DF2 it had the lowest surface energy of 26 endings of 9 low-index faces that aren't polar, each in its smallest cell, at chemical potentials midway between those of the film's equilibria with its two neighbouring solids. In rev-vdW-DF2's tests of this slab with Cl, CO and an adatom, a finer k-mesh than the energies' moved an energy of adsorption by up to 0.01 eV (1.1%), a wider cell (where the site was the same) by 0.006 eV (0.5%), and more held layers by 0.04 eV (3.5%), where the percentages are of those energies' mean size. The film is taken to be this form of the crystal, though it may grow in another, or be amorphous.", "method": "Plane-wave PAW DFT in our DFT code. rev-vdW-DF2 made the structures and vibrations, from starts that learned potentials proposed, and r²SCAN+rVV10, optB88-vdW and RPBE are single points on those structures. optB88-vdW is close kin to rev-vdW-DF2, so their agreement shows little. RPBE has no dispersion, so it binds large fragments too weakly, to the slab and to each other. A star marks what is adsorbed. Energies are electronic, with no zero-point energy unless they say so. PET-MAD ran with D3 dispersion. The slab is Ti24Si48, with its lowest 30 atoms held, in a cell of 1.36 nm² by 25 Å, with a dipole correction. Its k-mesh is 2×2 shifted for structures and 3×3 for energies, which are extrapolated from a Gaussian smearing of 0.2 eV. Each energy had a search for lower electronic states. rev-vdW-DF2's also tested for a magnet, and the other methods have spin only where it found one. In a bond or a structure the slab's atoms are marked (s) and the layer's (l), and z is from the slab's highest atom under the layer alone. Atoms count as bonded within 1.22 times the sum of their covalent radii plus 0.1 Å, and hollows of different stacking aren't told apart. Wavenumbers are with the slab held still, so by the reduced mass the stretch of a bond to one of its atoms is too low, by up to about half where that atom is much the lighter. The layer is held still too, so the stretch of a heavy atom's bond to one of its light atoms can be several times too low. The layer serves as the surface. Its atoms stay near their places in the lowest arrangement found in which all touch the slab, and none of the slab's moves by over about 1.8 Å. Each energy is taken against that layer alone. Whatever the equation names is added to the whole layer. Whether such a layer would form, or last at a process's temperature, isn't tested here.", "the_layer_alone_in_rev-vdW-DF2": {"copies_by_their_bonds": {"Si to 4 Si and 2 Ti": 6, "Si to 2 Si and 1 Ti": 6}, "contacts_of_bonding_length_between_copies": {"Si–Si": 12}, "it_rebuilds_the_face": "It moves atoms of the slab by up to about 1.2 Å."}, "known_errors": ["Against 9 binding energies of H, O and small molecules on Ru, Rh and Ir, derived from measurements, the mean absolute error was 0.33 eV (29% of the mean size) in rev-vdW-DF2, 0.49 (43%) in r²SCAN+rVV10, 0.33 (29%) in optB88-vdW and 0.29 (25%) in RPBE. In rev-vdW-DF2, all of them were too strong. RPBE's error is mostly that of NH₃ and two alkanes, which it binds too weakly or not at all. In rev-vdW-DF2, 7 differences between them of over 0.2 eV (0.61 on average) were 25% off, and 100% had the right sign. So rev-vdW-DF2 missed our pass mark (0.2 eV and 25%, with differences under 50% off and 85% right in sign). Trends between faces are barely tested. No measured case had a halogen, a precursor or a large ligand, or was on Mo or a compound.", "That check is of clean faces. Among spectators only two values were checked, water's binding among O on Ru and CO's barrier to burning among O on Rh (with 0.44 of a layer, against the measured 0.5), and the mean absolute error was 0.18 eV (20% of the mean size) in rev-vdW-DF2, 0.33 (37%) in r²SCAN+rVV10, 0.18 (21%) in optB88-vdW and 0.27 (30%) in RPBE. These are too few for a pass.", "A lower arrangement may exist. A fragment that is no step's reactant has seldom had such a start.", "Of 161 random states and tops on covered faces, a search twice as long from another seed found one lower by over 0.1 eV for 29 (18%), by 1.12 eV at most, and only a higher one for 25. It found one for 1 of the 2 that had none.", "In 14 random cases with no spin in the narrower cells, VASP's r²SCAN+rVV10 gave the saddles' heights over their two ends within 0.008 eV of this program's on average (1.0% of their mean size), and 0.04 eV at worst."], "search": "The learned potential PET-MAD relaxed 32 starts, and then 16 changes to the lowest. Another learned potential relaxed the lowest again, with more starts. DFT relaxed 2 of the proposed structures.", "reaction": "SiH4(g) → SiH3* + 0.5 H2(g)", "its_energy_eV": {"covered": {"rev-vdW-DF2": -0.56, "r²SCAN+rVV10": -0.63, "optB88-vdW": -0.55, "RPBE": -0.25, "range": "0.38 eV, 76% of their mean size (0.08 eV without RPBE)", "signs": "agree"}, "clean": {"rev-vdW-DF2": -0.4, "r²SCAN+rVV10": -0.43, "optB88-vdW": -0.35, "RPBE": 0.02}}, "rise_from_the_clean_face_eV": {"rev-vdW-DF2": -0.16, "r²SCAN+rVV10": -0.21, "optB88-vdW": -0.21, "RPBE": -0.27, "range": "0.11 eV, 52% of their mean size (0.05 eV without RPBE)", "signs": "agree"}, "in_rev-vdW-DF2": {"bonded": "Si to 1 Si", "bonded_on_the_clean_face": "Si to 1 Si and 1 Ti; H to 1 Ti", "bonds_to_the_slab_Å": {"Si1–Si(l)": [2.34]}, "own_bonds_Å": {"Si1–H2": 1.49, "Si1–H3": 1.49, "Si1–H4": 1.49}, "bader_charge_e": 0.22, "bader_charges_e": {"Si1": 2.13, "H2": -0.64, "H3": -0.64, "H4": -0.64}, "work_function_eV": {"the_layer_alone": 5.03, "with_it": 4.81}, "wavenumbers_cm-1": "47 61 118 286 488 493 825 904 904 2145 2163 2164", "structure_Å": "Si1 0.00 0.00 3.29; H2 -1.22 0.82 3.53; H3 1.19 0.64 3.93; H4 -0.20 -1.38 3.82; Si(l) 0.33 -0.10 0.97"}, "run_times": ["a search for a fragment's layers with the learned potential PET-MAD (102 atoms): 2,171 s on 16 vCPUs (AMD EPYC).", "anneals by molecular dynamics, and relaxations with a learned potential, and not DFT (84 atoms): 143 s on one shared H100.", "relaxations with a learned potential, and not DFT, 2 runs (84 to 88 atoms): 1 to 9 s each on one shared H100.", "rev-vdW-DF2 relaxation of a slab in our DFT code, 4 runs (84 to 88 atoms): 62 to 330 s each on 16 vCPUs (AMD EPYC, Intel Xeon).", "rev-vdW-DF2 single point on a slab in our DFT code, with a search for lower electronic states, 4 runs (84 to 88 atoms): 19 to 446 s each on 16 vCPUs (AMD EPYC, Intel Xeon).", "a search for a fragment's poses with the learned potential PET-MAD (88 atoms): 191 s on 16 vCPUs (Intel Xeon).", "r²SCAN+rVV10 single point on a slab in our DFT code, with a search for lower electronic states, 2 runs (84 to 88 atoms): 125 s each on 16 vCPUs (AMD EPYC).", "optB88-vdW single point on a slab in our DFT code, with a search for lower electronic states, 2 runs (84 to 88 atoms): 47 to 71 s each on 16 vCPUs (AMD EPYC, Intel Xeon).", "RPBE single point on a slab in our DFT code, with a search for lower electronic states, 2 runs (84 to 88 atoms): 66 to 77 s each on 16 vCPUs (Intel Xeon).", "rev-vdW-DF2 force constants of an adsorbate by finite differences in our DFT code (88 atoms): 260 s on 16 vCPUs (AMD EPYC)."]}